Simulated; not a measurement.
{"formula": "Ga3AlAs4", "space_group": "P-43m", "property": "a dopant's or impurity's charge states, levels and formation energy", "of": {"defect": "W on Al's site"}, "series": ["Guests on Al's site in Ga3AlAs4 (P-43m)", "W on Al's site in different crystals"], "results": {"r²SCAN": {"method": {"name": "r²SCAN supercell at one k-point, searched from several starting structures in PBEsol, corrected for its size, and set against HSE06's band edges, with the energies of the states that are stable or nearly so from a larger supercell of 96 atoms at four k-points", "program": "VASP 6.6.1 for the supercells and the alignment of the band edges, and our DFT code for the host's permittivities, gap in HSE06 and competing phases, with our own scripts for the search, the relaxations and the size correction", "known_error": "As it's run here, against 33 measured levels of 4d and 5d metals on a site (21 in Si or Ge), this method was 0.18 eV off on average, or 14% of the gap (35% at worst), and mostly too high, where guessing mid-gap is 26% off. Any that it didn't find in the gap (5) count as at its edge. That passed our mark. The tests of the method as it's run here weren't blind: the calculation, and our rules for which values count, were refined after results on those cases had been seen, though nothing was fitted to them. Formation energies were checked only for 8 interstitial 3d metals in Si, and were 0.43 eV (16%) from measured ones on average, and mostly too low.", "formation_energies": "They are VASP's, all lowered by 0.06 eV, which is our DFT code's difference from it on single points at a charge of +1, each with its own elements. That is because VASP's PAW files here are lighter."}, "values": {"host_band_gap_in_HSE06_eV": 1.67, "stable_charges": [1, 0, -1], "transition_levels": [{"charges": "+1/0", "above_valence_band_eV": 1.01, "below_conduction_band_eV": 0.66}, {"charges": "0/-1", "above_valence_band_eV": 1.37, "below_conduction_band_eV": 0.3}], "formation_energy_with_fermi_level_at_valence_band_top_eV": {"+2": 2.06, "+1": 1.79, "0": 2.81, "-1": 4.17, "-2": 6.32}, "formation_energy_with_fermi_level_in_mid_gap_eV": 2.63, "growth_for_these_energies": {"favours_the_defect": "most", "chemical_potentials_from_elements_at_0_K_eV": {"W": 0.0, "Al": -1.09}, "in_equilibrium_with": ["elemental W", "solid W₂As₃ from the Materials Project", "solid AlAs from the Materials Project"]}, "unpaired_electrons": {"+1": 2, "0": null, "-1": 0}, "capture_of_a_carrier": {"check_of_the_relaxation_energy": {"method": "r²SCAN in VASP, on its own structures, corrected for each cell's size", "in_the_first_supercell_at_one_k_point_eV": 0.06, "in_96_atoms_with_four_k_points_eV": 0.07}, "charge_before": 0, "captures": "hole", "zero_phonon_line_eV": 1.01, "relaxation_energy_eV": 0.06, "mean_phonon_energy_meV": null, "huang_rhys_factor": null, "classical_barrier_to_nonradiative_capture_eV": null, "emission_peak_if_radiative_eV": 0.96, "emission_width_at_300_K_eV": 0.13}}, "bader_charges": {"method": "Bader's partition of r²SCAN's density in our DFT code, on VASP's structures and spins, in units of e. They are usually much smaller than formal charges.", "by_the_cell's_charge": {"+1": {"guest": 1.0, "atom_that_it_replaces": 2.1, "nearest_neighbours": [{"element": "As", "count": 4, "mean_charge": -0.76, "in_the_perfect_crystal": -1.1}]}, "0": {"guest": 0.88, "atom_that_it_replaces": 2.1, "nearest_neighbours": [{"element": "As", "count": 4, "mean_charge": -0.76, "in_the_perfect_crystal": -1.1}]}, "−1": {"guest": 0.74, "atom_that_it_replaces": 2.1, "nearest_neighbours": [{"element": "As", "count": 4, "mean_charge": -0.76, "in_the_perfect_crystal": -1.1}]}}}, "second_code": {"method": "Our DFT code repeated the stable states in r²SCAN as single points on VASP's structures and spins, with its own PAW files and its own energies of the elements. It then searched each for a lower electronic state, with the spin free and the atoms held. The structures, the band edges, any change in a larger supercell and any hydrogen-like estimate are taken from the first calculation, so those aren't checked.", "levels_above_valence_band": {"(+1/0)": {"VASP_eV": 1.01, "dft_eV": 1.04, "difference_as_percent_of_the_gap": 1.5}, "(0/−1)": {"VASP_eV": 1.37, "dft_eV": 1.39, "difference_as_percent_of_the_gap": 1.5}}, "formation_energy_from_the_elements_in_mid_gap": {"VASP_eV": 3.78, "dft_eV": 3.72, "difference_as_percent": -1.6}, "search_by_charge": {"+1": "It found no state more than 0.05 eV lower.", "0": "It found no state more than 0.05 eV lower.", "−1": "It found no state more than 0.05 eV lower."}}, "g0w0": {"method": "Our DFT code ran G₀W₀ from r²SCAN, without spin–orbit coupling, on the host's own cell, with a k-mesh of 3×3×3, and on the defect's closed shells, with the supercell's 48 sites and one k-point. A closed shell's quasiparticle gives the level with the atoms held, and our own code corrects that for the cell's size, taking its charge as a point. VASP's energy of the relaxation that follows is added where an electron leaves, and subtracted where one arrives. A level that takes several electrons at once is the mean of its steps. These levels weren't converged in the cell's size or checked against measurements, and a d or f level can depend strongly on the functional from which G₀W₀ starts.", "host's_gap_eV": 1.77, "levels": {"(0/−1)": {"r²SCAN's_level_as_percent_of_HSE06's_gap": 82, "G₀W₀'s_level_above_its_valence_band_eV": 1.5, "as_percent_of_its_gap": 85, "steps": [{"from_charge": -1, "to_charge": 0, "G₀W₀'s_level_with_the_atoms_held_eV": 1.52, "r²SCAN's_relaxation_energy_eV": 0.05, "change_in_a_larger_supercell_eV": -0.07}]}}}}, "HSE06": {"method": {"name": "HSE06 supercell at one k-point, with the atoms relaxed from where r²SCAN left them after a search in PBEsol, and corrected for its size, with r²SCAN's changes of energy in a larger supercell of 96 atoms at four k-points", "program": "Our DFT code, after the semilocal runs in VASP 6.6.1, with our own scripts for the search, the relaxations and the size correction", "known_error": "As it's run here, against 33 measured levels of 4d and 5d metals on a site (21 in Si or Ge), this method was 0.12 eV off on average, or 10% of the gap (32% at worst), and mostly too high, where guessing mid-gap is 26% off. Any that it didn't find in the gap (6) count as at its edge. That passed our mark. The tests of the method as it's run here weren't blind: the calculation, and our rules for which values count, were refined after results on those cases had been seen, though nothing was fitted to them."}, "values": {"host_band_gap_eV": 1.67, "stable_charges": [1, 0, -1], "transition_levels": [{"charges": "+1/0", "above_valence_band_eV": 1.02, "below_conduction_band_eV": 0.65}, {"charges": "0/-1", "above_valence_band_eV": 1.45, "below_conduction_band_eV": 0.22}], "capture_of_a_carrier": {"check_of_the_relaxation_energy": {"method": "r²SCAN in VASP, on its own structures, corrected for each cell's size", "in_the_first_supercell_at_one_k_point_eV": 0.06, "in_96_atoms_with_four_k_points_eV": 0.07}, "charge_before": 0, "captures": "hole", "zero_phonon_line_eV": 1.02, "relaxation_energy_eV": 0.06, "mean_phonon_energy_meV": null, "huang_rhys_factor": null, "classical_barrier_to_nonradiative_capture_eV": null, "emission_peak_if_radiative_eV": 0.96, "emission_width_at_300_K_eV": 0.13}}}, "DD-RSH-CAM": {"method": {"name": "DD-RSH-CAM supercell at one k-point, with the atoms relaxed from where r²SCAN left them after a search in PBEsol, and corrected for its size, with r²SCAN's changes of energy in a larger supercell of 96 atoms at four k-points", "program": "Our DFT code, after the semilocal runs in VASP 6.6.1, with our own scripts for the search, the relaxations and the size correction", "known_error": "As it's run here, against 31 measured levels of 4d and 5d metals on a site (21 in Si or Ge), this method was 0.17 eV off on average, or 13% of the gap (32% at worst), and mostly too high, where guessing mid-gap is 25% off. Any that it didn't find in the gap (6) count as at its edge. That passed our mark. It gave no value for 2 more. The tests of the method as it's run here weren't blind: the calculation, and our rules for which values count, were refined after results on those cases had been seen, though nothing was fitted to them."}, "values": {"host_band_gap_eV": 1.89, "stable_charges": [1, 0, -1], "transition_levels": [{"charges": "+1/0", "above_valence_band_eV": 1.09, "below_conduction_band_eV": 0.8}, {"charges": "0/-1", "above_valence_band_eV": 1.49, "below_conduction_band_eV": 0.41}], "capture_of_a_carrier": {"check_of_the_relaxation_energy": {"method": "r²SCAN in VASP, on its own structures, corrected for each cell's size", "in_the_first_supercell_at_one_k_point_eV": 0.06, "in_96_atoms_with_four_k_points_eV": 0.07}, "charge_before": 0, "captures": "hole", "zero_phonon_line_eV": 1.09, "relaxation_energy_eV": 0.07, "mean_phonon_energy_meV": null, "huang_rhys_factor": null, "classical_barrier_to_nonradiative_capture_eV": null, "emission_peak_if_radiative_eV": 1.03, "emission_width_at_300_K_eV": 0.14}}}}, "formation_energy_from_the_elements_in_mid_gap": {"about": "The guest comes from its element at 0 K, and any atom that it replaces returns to its own, so no compound limits their chemical potentials. The Fermi level is in the middle of HSE06's gap, and each method has its own lowest charge there. The elements have r²SCAN's structures and magnetic orders in each method, but for weak moments and moves worth under 0.05 eV, and any change that r²SCAN found in a larger supercell is added in each. Unless it's noted otherwise, the r²SCAN and rev-vdW-DF2 values are VASP's, shifted by our DFT code's difference from it on single points in r²SCAN. The HSE06 value comes from the same code and supercells as its levels, with no dispersion forces. The rev-vdW-DF2 value comes from single points in VASP on r²SCAN's structures and spins, at each charge within 0.5 eV of the lowest in r²SCAN. HSE06's and rev-vdW-DF2's formation energies haven't been checked against measurements. HSE06's value rests on elemental W, and a hybrid is poorly suited to a metal with partly filled d bands.", "r²SCAN": {"program": "VASP, shifted towards our DFT code", "charge": 1, "energy_eV": 3.72}, "HSE06": {"program": "our DFT code", "charge": 1, "energy_eV": 3.88, "by_charge_with_fermi_level_at_valence_band_top_eV": {"+1": 3.04, "0": 4.06, "−1": 5.52}}, "rev-vdW-DF2": {"program": "VASP, shifted towards our DFT code", "charge": 1, "energy_eV": 3.92}, "agreement": {"on_the_sign": "they agree", "spread_eV": 0.2, "spread_as_percent_of_the_mean_size": 5}}, "explaining_quantities": {"about": "These are for the first supercell, and the charges that came out stable, except those whose energy is only an estimate. Each functional relaxes from the last one's structure, and stops once it's predicted to gain under 8 meV more (16 in r²SCAN, after its first step), so distances may be a few hundredths of an Å off its own minimum, or still the last one's. One k-point can split bonds that should be equal, by as much as 6% for a soft centre in a narrow gap, and so a splitting of that size doesn't show a real distortion. A guest's move off its site may be false too. Orbitals are Kohn–Sham ones at the supercell's one k-point, which misses the band edges, and count from that functional's own valence-band top with no correction for the cell's charge, so they aren't transition levels. The nearest atoms needn't all be bonded.", "host_band_edges_on_r²SCAN's_structure_with_the_mean_potentials_aligned": {"r²SCAN": {"valence_band_top_eV": 0.0, "conduction_band_bottom_eV": 1.28}, "HSE06": {"valence_band_top_eV": -0.18, "conduction_band_bottom_eV": 1.49}}, "host_static_permittivity_in_r²SCAN_principal_values": [12.6, 12.6, 12.6], "r²SCAN": {"moments_and_shares": "within VASP's atomic spheres", "nearest_atoms_of_the_replaced_atom_Å": {"As": [2.45, 2.45, 2.45, 2.45]}, "by_charge": {"+1": {"nearest_atoms_Å": {"As": [2.47, 2.47, 2.47, 2.47]}, "guest_off_its_site_Å": 0.01, "largest_move_of_a_host_atom_Å": 0.05, "the_cell's_moment_μB": 2, "moment_on_the_guest_μB": 1.58, "highest_filled_orbital": {"eV": -0.27, "percent_on_the_guest": 53}, "lowest_empty_orbital": {"eV": 1.08, "percent_on_the_guest": 68}}, "0": {"is_settled": false, "nearest_atoms_Å": {"As": [2.45, 2.45, 2.45, 2.46]}, "guest_off_its_site_Å": 0.01, "largest_move_of_a_host_atom_Å": 0.03, "the_cell's_moment_μB": 1, "moment_on_the_guest_μB": 0.8, "highest_filled_orbital": {"eV": 0.85, "percent_on_the_guest": 69}, "lowest_empty_orbital": {"eV": 1.29, "percent_on_the_guest": 68}}, "-1": {"nearest_atoms_Å": {"As": [2.43, 2.43, 2.44, 2.44]}, "guest_off_its_site_Å": 0.01, "largest_move_of_a_host_atom_Å": 0.03, "the_cell's_moment_μB": 0, "highest_filled_orbital": {"eV": 1.04, "percent_on_the_guest": 69}, "lowest_empty_orbital": {"eV": 1.77, "percent_on_the_guest": 35}}}}, "HSE06": {"moments_and_shares": "Hirshfeld's and Voronoi's, in our DFT code", "nearest_atoms_of_the_replaced_atom_Å": {"As": [2.45, 2.45, 2.45, 2.45]}, "by_charge": {"+1": {"no_atom_moved_in_this_functional": true, "nearest_atoms_Å": {"As": [2.47, 2.47, 2.47, 2.47]}, "guest_off_its_site_Å": 0.01, "largest_move_of_a_host_atom_Å": 0.05, "the_cell's_moment_μB": 2, "moment_on_the_guest_μB": 1.57, "highest_filled_orbital": {"eV": -0.39, "percent_on_the_guest": 33}, "lowest_empty_orbital": {"eV": 1.54, "percent_on_the_guest": 35}}, "0": {"no_atom_moved_in_this_functional": true, "nearest_atoms_Å": {"As": [2.45, 2.45, 2.45, 2.46]}, "guest_off_its_site_Å": 0.01, "largest_move_of_a_host_atom_Å": 0.03, "the_cell's_moment_μB": 1, "moment_on_the_guest_μB": 0.78, "highest_filled_orbital": {"eV": 0.72, "percent_on_the_guest": 51}, "lowest_empty_orbital": {"eV": 1.83, "percent_on_the_guest": 43}}, "-1": {"no_atom_moved_in_this_functional": true, "nearest_atoms_Å": {"As": [2.43, 2.43, 2.44, 2.44]}, "guest_off_its_site_Å": 0.01, "largest_move_of_a_host_atom_Å": 0.03, "the_cell's_moment_μB": 0, "highest_filled_orbital": {"eV": 0.99, "percent_on_the_guest": 51}, "lowest_empty_orbital": {"eV": 2.17, "percent_on_the_guest": 17}}}}, "DD-RSH-CAM": {"moments_and_shares": "Hirshfeld's and Voronoi's, in our DFT code", "nearest_atoms_of_the_replaced_atom_Å": {"As": [2.45, 2.45, 2.45, 2.45]}, "by_charge": {"+1": {"no_atom_moved_in_this_functional": true, "nearest_atoms_Å": {"As": [2.46, 2.46, 2.46, 2.46]}, "guest_off_its_site_Å": 0.01, "largest_move_of_a_host_atom_Å": 0.05, "the_cell's_moment_μB": 2, "moment_on_the_guest_μB": 1.6, "highest_filled_orbital": {"eV": -0.45, "percent_on_the_guest": 28}, "lowest_empty_orbital": {"eV": 1.61, "percent_on_the_guest": 34}}, "0": {"no_atom_moved_in_this_functional": true, "nearest_atoms_Å": {"As": [2.45, 2.45, 2.45, 2.45]}, "guest_off_its_site_Å": 0.01, "largest_move_of_a_host_atom_Å": 0.03, "the_cell's_moment_μB": 1, "moment_on_the_guest_μB": 0.8, "highest_filled_orbital": {"eV": 0.73, "percent_on_the_guest": 51}, "lowest_empty_orbital": {"eV": 1.9, "percent_on_the_guest": 42}}, "-1": {"nearest_atoms_Å": {"As": [2.43, 2.43, 2.43, 2.44]}, "guest_off_its_site_Å": 0.02, "largest_move_of_a_host_atom_Å": 0.03, "the_cell's_moment_μB": 0, "highest_filled_orbital": {"eV": 0.93, "percent_on_the_guest": 51}, "lowest_empty_orbital": {"eV": 2.23, "percent_on_the_guest": 16}}}}}, "structure": {"host": {"relaxed_in": "r²SCAN", "relaxed_by": "our DFT code", "cell": {"a": 5.671}, "sites": [["Ga", "3c", 0, 0.5, 0.5], ["Al", "1a", 0, 0, 0], ["As", "4e", 0.2498, 0.2498, 0.2498]], "starting_structure": "an ordered model of a disordered alloy, made by putting other elements into a structure from the Materials Project or the Crystallography Open Database and relaxing it with the learned potential PET-OMat"}, "defect_in_r²SCAN": {"supercell_vectors_Å": [[-5.671, -5.671, 5.671], [-5.671, 5.671, 5.671], [-5.671, 0.0, -11.342]], "the_16_nearest_atoms_from_the_guest_by_charge_Å": {"+1": [["As", 1.43, 1.42, 1.43], ["As", 1.42, -1.43, -1.42], ["As", -1.42, 1.42, -1.44], ["As", -1.42, -1.44, 1.42], ["Ga", -2.85, 0.02, 2.85], ["Ga", -0.02, 2.85, 2.85], ["Ga", 0.05, -2.86, 2.85], ["Ga", -2.85, 2.85, 0.02], ["Ga", -2.85, -2.86, -0.04], ["Ga", 2.86, -2.86, 0.03], ["Ga", -0.04, -2.86, -2.86], ["Ga", 2.86, 2.85, -0.03], ["Ga", 0.02, 2.85, -2.86], ["Ga", 2.86, 0.02, -2.86], ["Ga", 2.87, -0.04, 2.85], ["Ga", -2.86, -0.04, -2.87]], "0, not settled": [["As", 1.42, 1.41, 1.41], ["As", -1.42, 1.41, -1.42], ["As", 1.42, -1.42, -1.41], ["As", -1.41, -1.43, 1.41], ["Ga", -2.84, 0.01, 2.84], ["Ga", 0.0, 2.85, 2.84], ["Ga", 0.02, -2.85, 2.84], ["Ga", 2.86, -0.03, 2.84], ["Ga", -0.01, -2.85, -2.84], ["Ga", -2.84, 2.85, 0.0], ["Ga", -2.85, -0.03, -2.85], ["Ga", 2.85, 0.01, -2.85], ["Ga", 0.01, 2.85, -2.85], ["Ga", -2.84, -2.86, -0.01], ["Ga", 2.85, 2.85, -0.02], ["Ga", 2.85, -2.86, 0.0]], "-1": [["As", 1.41, 1.41, 1.39], ["As", -1.4, 1.41, -1.4], ["As", 1.41, -1.4, -1.41], ["As", -1.41, -1.41, 1.41], ["Ga", 0.0, -2.84, 2.83], ["Ga", 2.84, 0.01, 2.83], ["Ga", -2.84, 0.01, 2.84], ["Ga", 0.01, 2.85, 2.83], ["Ga", -2.83, 0.01, -2.84], ["Ga", 0.01, -2.84, -2.84], ["Ga", -2.83, 2.85, -0.01], ["Ga", -2.84, -2.84, 0.01], ["Ga", 2.84, -2.84, -0.02], ["Ga", 0.0, 2.85, -2.84], ["Ga", 2.84, 2.85, -0.01], ["Ga", 2.84, 0.01, -2.85]]}}}, "notes": {"on all the methods": ["Charges from +3 to −3 were calculated, in a supercell of 48 atoms whose images lie 9.8 Å apart. There, at one mean-value k-point, away from Γ, VASP relaxed 47 defect structures with PBEsol, and then, with r²SCAN, the best at each charge that the defect held. A relaxation stops, often at its first step in the second functional, once it is predicted to gain under 4 meV more in the first or 8 meV in the second (16 after its first step), and that gain is counted. One that runs out of steps may have up to 50 meV left. The size correction (after Kumagai and Oba) uses a static permittivity of 12.6. Of the structures in PBEsol, 20 began from random distortions, at charges of +2, +1, 0, −1 and −2. Where PBEsol left other forms near the best there, the lowest few were relaxed in r²SCAN too. That stage found no clearly lower state that is counted.", "Only the nearest neighbours are listed, so longer bonds may be left out.", "Every value leaves out spin–orbit coupling, which in r²SCAN narrows the host's gap by 0.10 eV (8%). It is strong in the 5d shell of W, so any level or spin that involves that shell is less sure.", "The host was relaxed with its symmetry kept. On a coarser k-mesh that both codes took, VASP's gap with the supercell's PAW files differs from our DFT code's in HSE06 by −0.017 eV (−1.0%), and in DD-RSH-CAM by −0.084 eV (−4.5%). The conduction-band bottom is set by our DFT code's gap, so depths below it from VASP's cells would change by as much against VASP's own.", "DD-RSH-CAM's share of exact exchange comes from the electronic permittivity in r²SCAN, and wasn't made self-consistent. Fitted to the screening in the random-phase approximation on r²SCAN's bands, its inverse range is 1.20 Å⁻¹.", "The search can still miss a lower structure. In 91 settled defects of a random sample, twelve further random starting structures at each charge that they held lowered the least energy at some Fermi level by over 0.1 eV in 11, in r²SCAN's first supercell. The median of those falls was 0.4 eV (17% of the gap), and the largest 1.9 eV. Counting unstable charges too, 27 of 424 states fell by over 0.1 eV. This record's values include no such further random structures.", "To scale any error here, 0.1 eV is 6% of this crystal's gap in HSE06. The tests and other runs of ours that the methods' notes cite mostly used earlier builds of the programs."], "on r²SCAN": ["Aligned by the mean electrostatic potential, HSE06's valence-band top lies 0.18 eV below r²SCAN's, and its conduction-band bottom 0.21 eV above r²SCAN's, whose gap is 1.28 eV with the supercell's settings. Unless it is said below, a deep level stays put while those edges move, so its depth changes by that edge's shift.", "With r²SCAN, VASP also relaxed the states that are stable or nearly so in a larger supercell, of 96 atoms whose images lie 13.9 Å apart, and corrected them likewise. That changed their energies by −0.20 eV at +1, −0.19 eV at 0 and −0.26 eV at −1. In that cell they and the perfect crystal were last relaxed with four k-points in place of one, which by itself changed their energies by up to 0.09 eV. One more state was run in that cell, but at a charge of +2, a carrier that was held in the first cell didn't stay localised there by our test, which can be too strict, so its energy is less sure. The results include those changes, while the structures and the relaxation that follows a capture are the first cell's. Any other charge takes the change of the nearest one that was repeated. Counting from the valence-band top, the first cell alone gave (+1/0) at 1.00 eV; (0/−1) at 1.44 eV. A still larger cell might move the formation energy by up to as much again, either way.", "At a charge of +1, with two unpaired electrons and 81% of the atoms' spin on one W, it has 4 As at 2.47 Å, where Al had 4 As at 2.45 Å. At a charge of 0, with one unpaired electron and 82% of the atoms' spin on one W, it has 4 As at 2.45 Å, where Al had 4 As at 2.45 Å. At a charge of −1, it has 4 As at 2.43 Å, where Al had 4 As at 2.45 Å.", "These energies put the crystal 3 meV per atom above its competing phases of other formulas, which is within the functional's error, so it is taken as level with them, which narrows the chemical potentials' range or fixes them.", "At a charge of 0 the defect can capture a hole from the valence-band top, which frees 1.01 eV. The atoms then move, by 0.9 amu^½ Å in mass-weighted distance, and give 0.06 eV to phonons, so the emission peaks at 0.96 eV. Of that relaxation, 0.03 eV is the correction for the cell's size, mostly for the ions' polarisation beyond it. The motion and its forces are only those within the cell. They relax too little within the cell for the phonons' energy to be told from noise, but by a classical estimate the band is 0.13 eV wide at half its height at 300 K. As it came, that energy is 25 meV, for a Huang–Rhys factor of 2.2, which is only for information. The two states' parabolas cross 4.1 eV up, which is the classical barrier to capture without light. Any error in HSE06's gap passes into these energies. This isn't the light of a transition within W's own d or f shells, which wasn't calculated. With so little relaxation the barrier can't be told from noise either. In our tests of an earlier version of this method in GaN, emission peaks were 0.15 to 0.9 eV too low, or 4 to 26% of its gap.", "Where W has a partly filled d or f shell, its levels are less sure, since r²SCAN misplaces such a shell. The spin isn't settled, since in the first supercell, with three unpaired electrons the charge of 0 lies only about 0.13 eV higher than with one.", "These numbers aren't settled, and are only for information. With the Fermi level at the valence-band top, the formation energy came out at 8.70 eV at a charge of −3.", "The chemical potentials rest on energies at 0 K in r²SCAN, by our DFT code, of the elements, the host and any competing phases, each relaxed within its symmetry and searched for lower magnetic states in small cells. Those phases were picked from lists of known and predicted crystals by earlier calculations and learned potentials' estimates, so one may have been missed. Unmeasured cells that seem to be only the host with a little of the guest weren't counted."], "on HSE06": ["Our DFT code then relaxed the perfect cell and ten of the defect's structures in HSE06, on the same lattice. The perfect cell's atoms hardly moved. The valence-band top and the gap of 1.67 eV are HSE06's by our DFT code for the crystal's own cell, whose atoms were relaxed likewise, but on a k-mesh and with its symmetry kept. That hardly changed the gap.", "At each structure's end our DFT code searched for a lower electronic state, with the net spin free. The atoms were held in that search, so it can miss a state that is lower only once they have moved. At a charge of −2 the state that counts is that search's, with five unpaired electrons, and lies 0.20 eV below the state with three unpaired electrons from which the search began, which is part of its gain on relaxing.", "With r²SCAN, VASP also relaxed the states that are stable or nearly so in a larger supercell, of 96 atoms whose images lie 13.9 Å apart, and corrected them likewise. That changed their energies by −0.20 eV at +1, −0.19 eV at 0 and −0.26 eV at −1. In that cell they and the perfect crystal were last relaxed with four k-points in place of one, which by itself changed their energies by up to 0.09 eV. One more state was run in that cell, but at a charge of +2, a carrier that was held in the first cell didn't stay localised there by our test, which can be too strict, so its energy is less sure. HSE06 wasn't run in that cell, and its energies at those charges are given the same changes. Any other charge takes the change of the nearest one that was repeated.", "As the Fermi level rises through the gap, the defect's charge goes from +1 to 0, then −1. (+1/0) lies 1.02 eV above the valence-band top and 0.65 eV below the conduction-band bottom. (0/−1) lies 1.45 eV above the valence-band top and 0.22 eV below the conduction-band bottom.", "Counting from the valence-band top, the study from r²SCAN's energies, in the same gap, has (+1/0) at 1.01 eV; (0/−1) at 1.37 eV.", "At a charge of +1, with two unpaired electrons and 78% of the atoms' spin on one W, it has 4 As at 2.47 Å, where Al had 4 As at 2.45 Å. At a charge of 0, with one unpaired electron and 78% of the atoms' spin on one W, it has 4 As at 2.45 Å, where Al had 4 As at 2.45 Å. At a charge of −1, it has 4 As at 2.43 Å, where Al had 4 As at 2.45 Å.", "The defect's own relaxation in HSE06 gained 0.01 eV at +3, 0.00 eV at +2, 0.00 eV at +1, 0.00 eV at 0, 0.00 eV at −1, 0.20 eV at −2 and 0.01 eV at −3.", "At a charge of 0 the defect can capture a hole from the valence-band top, which frees 1.02 eV. The atoms then move, by 0.9 amu^½ Å in mass-weighted distance, and give 0.06 eV to phonons, so the emission peaks at 0.96 eV. Of that relaxation, 0.03 eV is the correction for the cell's size, mostly for the ions' polarisation beyond it. The motion and its forces are only those within the cell. They relax too little within the cell for the phonons' energy to be told from noise, but by a classical estimate the band is 0.13 eV wide at half its height at 300 K. As it came, that energy is 25 meV, for a Huang–Rhys factor of 2.6, which is only for information. The two states' parabolas cross 3.6 eV up, which is the classical barrier to capture without light. Any error in HSE06's gap passes into these energies. This isn't the light of a transition within W's own d or f shells, which wasn't calculated. With so little relaxation the barrier can't be told from noise either. This hybrid's light, as it's calculated here, wasn't checked against measurement.", "Where W has a partly filled d or f shell, its levels are less sure, since its starting structures and spins come from semilocal functionals, and a hybrid too can misplace such a shell."], "on DD-RSH-CAM": ["Our DFT code then relaxed the perfect cell and ten of the defect's structures in DD-RSH-CAM, on the same lattice. The perfect cell's atoms moved by up to 0.01 Å, which gained 0.01 eV, and the defect's structures were given the same moves beforehand. The valence-band top and the gap of 1.89 eV are DD-RSH-CAM's by our DFT code for the crystal's own cell, whose atoms were relaxed likewise, but on a k-mesh and with its symmetry kept. That widened the gap by 0.01 eV. DD-RSH-CAM's share of exact exchange falls from 100% at short range to 9% at long range, which is the inverse of the crystal's electronic permittivity, and is half way between at 0.4 Å.", "At each structure's end our DFT code searched for a lower electronic state, with the net spin free. The atoms were held in that search, so it can miss a state that is lower only once they have moved. At a charge of −2 the state that counts is that search's, with five unpaired electrons, and lies 0.24 eV below the state with three unpaired electrons from which the search began, which is part of its gain on relaxing.", "With r²SCAN, VASP also relaxed the states that are stable or nearly so in a larger supercell, of 96 atoms whose images lie 13.9 Å apart, and corrected them likewise. That changed their energies by −0.20 eV at +1, −0.19 eV at 0 and −0.26 eV at −1. In that cell they and the perfect crystal were last relaxed with four k-points in place of one, which by itself changed their energies by up to 0.09 eV. One more state was run in that cell, but at a charge of +2, a carrier that was held in the first cell didn't stay localised there by our test, which can be too strict, so its energy is less sure. DD-RSH-CAM wasn't run in that cell, and its energies at those charges are given the same changes. Any other charge takes the change of the nearest one that was repeated.", "As the Fermi level rises through the gap, the defect's charge goes from +1 to 0, then −1. (+1/0) lies 1.09 eV above the valence-band top and 0.80 eV below the conduction-band bottom. (0/−1) lies 1.49 eV above the valence-band top and 0.41 eV below the conduction-band bottom.", "Counting from the valence-band top, the study from r²SCAN's energies, in HSE06's gap of 1.7 eV, has (+1/0) at 1.01 eV; (0/−1) at 1.37 eV. That puts (+1/0) 0.66 eV and (0/−1) 0.30 eV below HSE06's conduction-band bottom.", "At a charge of +1, with two unpaired electrons and 80% of the atoms' spin on one W, it has 4 As at 2.46 Å, where Al had 4 As at 2.45 Å. At a charge of 0, with one unpaired electron and 79% of the atoms' spin on one W, it has 4 As at 2.45 Å, where Al had 4 As at 2.45 Å. At a charge of −1, it has 4 As at 2.43 Å, where Al had 4 As at 2.45 Å.", "The defect's own relaxation in DD-RSH-CAM gained 0.01 eV at +3, 0.00 eV at +2, 0.00 eV at +1, 0.00 eV at 0, 0.00 eV at −1, 0.24 eV at −2 and 0.01 eV at −3.", "At a charge of 0 the defect can capture a hole from the valence-band top, which frees 1.09 eV. The atoms then move, by 0.9 amu^½ Å in mass-weighted distance, and give 0.07 eV to phonons, so the emission peaks at 1.03 eV. Of that relaxation, 0.03 eV is the correction for the cell's size, mostly for the ions' polarisation beyond it. The motion and its forces are only those within the cell. They relax too little within the cell for the phonons' energy to be told from noise, but by a classical estimate the band is 0.14 eV wide at half its height at 300 K. As it came, that energy is 25 meV, for a Huang–Rhys factor of 2.6, which is only for information. The two states' parabolas cross 4.0 eV up, which is the classical barrier to capture without light. Any error in DD-RSH-CAM's gap passes into these energies. This isn't the light of a transition within W's own d or f shells, which wasn't calculated. With so little relaxation the barrier can't be told from noise either. This hybrid's light, as it's calculated here, wasn't checked against measurement.", "Where W has a partly filled d or f shell, its levels are less sure, since its starting structures and spins come from semilocal functionals, and a hybrid too can misplace such a shell."]}, "run_times": ["HSE06 single point, with a search for lower states, in our DFT code, 2 runs (48 atoms): 146 to 185 s each on 8 vCPUs (AMD EPYC).", "HSE06 relaxation, with a search for lower states, in our DFT code, 11 runs (48 atoms): 74 to 2,574 s each on 8 vCPUs (AMD EPYC, Intel Xeon).", "HSE06 band edges of the host in our DFT code, 2 runs (8 atoms): 8 to 12 s each on 16 vCPUs (AMD EPYC).", "HSE06 relaxation of the host's own cell in our DFT code (8 atoms): 14 s on 8 vCPUs (AMD EPYC).", "DD-RSH-CAM single point, with a search for lower states, in our DFT code, 2 runs (48 atoms): 220 to 524 s each on 8 vCPUs (AMD EPYC, Intel Xeon).", "DD-RSH-CAM relaxation, with a search for lower states, in our DFT code, 11 runs (48 atoms): 177 to 1,639 s each on 8 vCPUs (AMD EPYC, Intel Xeon).", "DD-RSH-CAM band edges of the host in our DFT code, 2 runs (8 atoms): 10 to 13 s each on 16 vCPUs (AMD EPYC).", "DD-RSH-CAM relaxation of the host's own cell in our DFT code (8 atoms): 29 s on 8 vCPUs (Intel Xeon).", "HSE06 single point of a reference in our DFT code, 2 runs (1 atoms): 9 to 14 s each on 8 vCPUs (AMD EPYC).", "r²SCAN single point, with a search for lower states, in our DFT code, 4 runs (48 atoms): 27 to 234 s each on 8 vCPUs (AMD EPYC).", "r²SCAN single point of a reference in our DFT code, 2 runs (1 atoms): 2 to 4 s each on 8 vCPUs (AMD EPYC).", "G₀W₀ of the host in our DFT code (8 atoms): 9 s on 16 vCPUs (AMD EPYC).", "G₀W₀ of a doped supercell in our DFT code (48 atoms): 43 s on 16 vCPUs (AMD EPYC)."]}